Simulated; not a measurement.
{"formula": "OsAs2", "space_group": "Pnnm", "property": "the paramagnet's gap, local moments and mass enhancement, from its d electrons' repulsion", "method": {"name": "DFT+DMFT, starting from the crystal as relaxed in r²SCAN", "program": "w2dynamics 1.1.5; Quantum ESPRESSO 7.5; TRIQS 4.0.2", "settings": {"double_counting": "fixed", "bands": "pbesol", "kelvin": 600, "anion_u": true}, "run_in": "PBEsol+DMFT at 600 K with a fixed double counting", "by_quantity": ["band gap: PBEsol+DMFT at 600 K with a fixed double counting, paramagnetic"], "in_general": "Dynamical mean-field theory solves open d shells' density–density repulsion by quantum Monte Carlo, without magnetic order, spin–orbit coupling or correlations between atoms. It starts from DFT, with a fixed U lowering anions' p levels. U is from linear response (±0.5 eV), and J 70% of the atom's. Gaps are mostly within 1 eV of measurement (Fe₂O₃'s is nearly doubled), γ within about threefold. Some Mott insulators stay metallic. This calculation starts from PBEsol's bands. In our tests its gaps on r²SCAN's and PBEsol's bands differed by up to about 0.8 eV, either way. On r²SCAN's its γ was lower in 9 of 10 metals, typically by 15%, and so further below measurement in 8. On r²SCAN's bands over a third of the high-spin oxides of Mn, Fe and Co didn't settle, and so got no values. On PBEsol's, the fluoride MnF₂'s gap is 2 to 4 eV too narrow. Quantum ESPRESSO gives the bands and U. TRIQS gives the orbitals and lattice sums, and w2dynamics the Monte Carlo, which TRIQS repeats. Our own scripts run the loop, fit the self-energy, and derive gaps, masses and γ.", "caveats": ["A broad band may give none, though it holds many states. The gap is found from a self-energy that is continued from imaginary frequencies, so gaps that differ by under about 0.4 eV may differ only by noise.", "Hund's coupling, the double counting and the use of a U on anions were chosen here to suit measured gaps, masses and heat capacities, perhaps including this crystal's."]}, "structure": {"cell": {"a": 5.42, "b": 6.208, "c": 3.041}, "sites": [["Os", "2a", 0, 0, 0], ["As", "4g", 0.171, 0.3664, 0]], "relaxed_in": "r²SCAN", "starting_structure": "a measured one from the Crystallography Open Database"}, "values": {"paramagnet's_state_by_DMFT_(insulator_semimetal_bad_metal_damped_metal_or_Fermi_liquid)": "insulator", "paramagnet's_gap_by_DMFT_in_eV": 0.7, "magnetic_ions'_share_of_the_states_at_the_poorer_edge_of_the_gap_by_DMFT_taken_as_0_if_there_is_no_gap_or_a_wide_band_sets_it_in_%": 0, "mass_enhancement_by_DMFT": null, "electronic_heat_capacity_coefficient_γ_by_DMFT_per_formula_unit_in_mJ/(mol_K²)": null, "paramagnet's_largest_lasting_local_moment_along_one_axis_by_DMFT_in_μB": 0, "largest_instantaneous_local_moment_along_one_axis_by_DMFT_in_μB": 1.45}, "notes_on_the_results": {"notes": ["DFT+DMFT of the paramagnet at 600 K, by w2dynamics and TRIQS on Quantum ESPRESSO's PBEsol bands without spin. The p levels are lowered by a fixed U, from linear response in other compounds: 2 eV on As. The d shells have U from linear response and J at 70% of the free atom's: 4.0 and 0.57 eV for Os. Spin–orbit coupling is left out, though in Os it can decide the state. The double counting is fixed at the bands' own d counts, which holds the shells near those, in place of the density's feedback.", "The paramagnet is an insulator, with a gap of 0.7 eV, where the bands have a gap of 0.7 eV. In their nearest 0.5 eV, the main bodies of states are 67% Os d on the filled side and 53% Os d on the empty one.", "Os's d shell holds 7.30 electrons with its share of the bonds (7.25 in the bands), and that number fluctuates by ±1.02. Electrons in each orbital (x lies along a, and z at right angles to a and b): eg 1.24; eg 1.36; t₂g 1.73; t₂g 1.76; t₂g (dz²) 1.21.", "Os's moment is 1.45 μB at any instant, as a root mean square along one axis, and 0.00 μB of that lasts rather than being screened. Its d states peak at about −1.8, +1.1 and +2.9 eV from the middle of the gap. Peaks that lie over 1 eV away are rough, and may merge. A broad band may give none, though it holds many states. The gap is found from a self-energy that is continued from imaginary frequencies, so gaps that differ by under about 0.4 eV may differ only by noise."]}, "run_times": {"this_calculation": ["Quantum ESPRESSO, DFPT@PBEsol linear-response Hubbard U with its ground state (6 atoms, 1 perturbed atom, coarse k- and q-meshes): 2.7 min on 16 vCPUs (AMD EPYC)."]}}